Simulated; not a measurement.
{"formula": "Nb4VMo3", "space_group": "Pmmm", "property": "Bader charges", "method": {"name": "r²SCAN, with Bader's analysis of the density", "program": "our DFT code", "known_error": "In our tests on over 100 crystals, our DFT code's and VASP's mean charges of an element differed by 0.01 e in the median, and by about 0.3 e at most, in perchlorates, where our DFT code's match a calculation with all the electrons."}, "notes": ["Sites are numbered by element in the order of the structure's list, and are given only where an element's atoms differ by 0.05 e or more.", "A Bader charge is not an oxidation state: in a salt it's usually smaller, and in an alloy it also counts how the atoms share the space.", "Our own script averages the atoms' charges, and gives any maximum of the density on a bond between two like atoms of a non-metal or metalloid to those atoms.", "Electrons between the atoms, as in an electride, count as an atom's unless the density has a maximum there.", "The remaining notes are on the crystal's structure and ground state.", "A non-collinear magnetic order, of which none was calculated, may be lower.", "r²SCAN can give a metal moments that are too large, or that the real one lacks, and can choose the wrong order."], "structure": {"cell": {"a": 3.216, "b": 4.532, "c": 9.086}, "sites": [["Nb", "1a", 0, 0, 0], ["Nb", "1c", 0, 0, 0.5], ["Nb", "2r", 0, 0.5, 0.2511], ["V", "1f", 0.5, 0.5, 0], ["Mo", "1h", 0.5, 0.5, 0.5], ["Mo", "2s", 0.5, 0, 0.2457]], "relaxed_in": "r²SCAN", "starting_structure": "a calculated one from the Alexandria database"}, "values": {"mean_charges_e": {"Nb": 0.43, "V": 0.28, "Mo": -0.66}, "charges_of_unlike_sites_e": {"Nb1": 0.26, "Nb2": 0.58, "Nb3": 0.44, "Mo1": -0.6, "Mo2": -0.7}, "mean_basin_volumes_Å3": {"Nb": 15.8, "V": 13.3, "Mo": 18.6}}, "ground_state": {"method": "r²SCAN", "program": "our DFT code", "energy_above_hull_meV_per_atom": 25, "magnetic_order": "antiferromagnetic"}, "run_times": {"this_property": ["Our DFT code, r²SCAN single point with Bader charges (16 atoms, 320 k-points, spin-polarised): 71 s on 16 vCPUs (AMD EPYC)."]}}